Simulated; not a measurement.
{"formula": "SnVTe4", "space_group": "C2/m", "property": "Mössbauer parameters", "of": {"nucleus": "119Sn"}, "method": {"name": "r²SCAN+rVV10", "program": "dft", "known_error": "In our tests its isomer shifts missed 27 measured ones by 0.12 mm/s on average, and its splittings were typically a quarter off, and too large for tin(II)."}, "notes": ["The parameters are for atoms at rest. Velocities are for the γ ray of 23.87 keV. The splitting has the sign of eQVzz, for the excited level's tabulated quadrupole moment Q of −132 mb (Stone, IAEA, INDC(NDS)-0833, 2021).", "The hyperfine field rests on the calculated magnetic order, leaves out its orbital and dipolar parts, and isn't given as a value. At Sb in Pd₂MnSb it was 15% too large (Phys. Rev. C 13, OSTI 7362589).", "The isomer shift is against CaSnO₃ or SnO₂, from the density at the nucleus by a straight line that is fitted to the measured shifts of 27 sites. How well it ranks similar crystals hasn't been tested.", "Spin–orbit coupling is left out, which can move the gradients at and beside Sn and Te. In our tests it moved some heavy elements' by next to nothing, and Bi's in Bi₂Se₃ by over half.", "The gradients are those of the magnetic state, whose order, uneven filling of the orbitals or slight distortion can give a site a gradient or an asymmetry that the structure's symmetry forbids.", "Where the asymmetry is near 1, the signs and Vzz's axis say little.", "The remaining notes are on the crystal's structure and ground state.", "r²SCAN+rVV10 can give a metal moments that are too large, or that the real one lacks, and can choose the wrong order."], "structure": {"cell": {"a": 13.092, "b": 3.78, "c": 7.239, "beta": 100.79}, "sites": [["Sn", "2a", 0, 0, 0], ["V", "2d", 0, 0.5, 0.5], ["Te", "4i", 0.1252, 0, 0.3814], ["Te", "4i", 0.3671, 0, 0.1603]], "relaxed_in": "r²SCAN+rVV10", "starting_structure": "a calculated one from the Alexandria database"}, "values": {"sites": {"Sn": {"isomer_shift_mm_per_s": 2.12, "quadrupole_splitting_mm_per_s": 0.08, "Vzz_1e21_V_per_m2": -0.87, "asymmetry": 0.86, "Vzz_axis": "at 82° to its shortest bond (to Te)", "contact_hyperfine_field_T": null}}}, "ground_state": {"method": "r²SCAN+rVV10", "program": "dft", "energy_above_hull_meV_per_atom": 92, "magnetic_order": "antiferromagnetic"}, "notes_on_the_results": {"notes": ["At Sn, a coarser mesh of k-points changes the quadrupole splitting by 0.01 mm/s.", "At Sn the calculation gives a contact hyperfine field of zero.", "By Löwdin's projections, Sn's valence shell holds 1.49 s and 2.25 p electrons, of which the p orbital along the axis of Vzz holds 0.75 electrons, and the two across it 0.75 each on average. These counts move charge from anions to cations, so they compare only between sites with like neighbours, and to about 0.03 electron. In our tests an imbalance of under 0.2 electron followed the gradient poorly. In a few test crystals an s electron was worth about +3.6 mm/s of shift, and a p electron −0.4."]}, "run_times": {"this_property": ["r²SCAN+rVV10 single point with electric field gradients, 2 runs (12 atoms, spin-polarised): 66 s (300 k-points) and 2.0 min (540 k-points) on 16 vCPUs (Intel Xeon).", "r²SCAN+rVV10 single point (12 atoms, 300 k-points, spin-polarised): 69 s on 16 vCPUs (Intel Xeon).", "Together these used 69 vCPU-minutes."]}}